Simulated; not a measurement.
{"series": "Guests making the same hops into vacancies of amorphous Mo₂C, in which only the guest changes", "guest": "Si", "host": "amorphous Mo₂C", "what": "One Si atom on a site of Mo, hopping into a vacancy of that site's element beside it. A real glass needn't diffuse by vacancies, which can close up, above all when it's warm.", "method": "Plane-wave PAW DFT in our DFT code, in neutral cells at the host's own lattice, with a Gaussian smearing of 0.1 eV and no vibrational terms. r²SCAN relaxed the atoms to about 0.025 eV/Å, and ran climbing-image elastic bands to 0.06, at the one k-point (¼, ¼, ¼) and without the program's default test that a top has only one unstable direction. Its energies are single points with a search for lower electronic states, on a shifted 2×2×2 mesh, with a smooth cutoff centred on 510 eV, and are extrapolated to no smearing. PBEsol and RPBE have the same structures, scaled to the host's volume in that functional, with no relaxation or search of their own, so a very low barrier can come out negative. They start from r²SCAN's state, or for a foreign guest from V to Ni afresh, with a moment on it.", "search": "The learned potential PET-MAD-S 1.6 tried 24 random vacancies, each with up to three of its nearest like atoms. 24 stayed open at both ends of a hop with a barrier, and each took its easiest such hop. r²SCAN ran 12 of them for the host's own atom, and these are among those that it confirmed. So they aren't a fair sample of all its sites, and probably favour that atom over a guest. A guest starts from that atom's band. The potential also relaxed three bowed paths for it, and r²SCAN ran the lowest that went another way, if that was about as low. Other neighbours' hops, and the vacancy's way back round the guest, weren't tried.", "definitions": "The substitution energy is that of exchanging a host atom for the guest, with both elements as reservoirs. It and the binding count from any lower state to which the host relaxed once its atom was put back (host_settled_by_eV). A vacancy's formation energy is against its own element too. The binding is positive where the guest makes the vacancy cheaper to form. The barrier is the path's top over its start. The activation over the host's own atom is the guest's barrier, less that atom's on the same hop and less the binding. An element's reference is its crystal, relaxed in each functional: diamond-type Si; body-centred cubic Mo. A rate is (kT/h) exp(−barrier/kT), with that prefactor assumed, for a guest that is already at the start. It ignores the hop back, and so is no rate of diffusion. Neighbours lie within 0.45 Å of the sum of the two covalent radii. Charges and volumes are Bader's, and are null where the program warned of unstable basins at or beside the guest, and for Be, whose charges proved erratic. Moments are Hirshfeld's, and in a host that is otherwise no magnet a small one on the cell alone may be an artefact. atoms_near lists those within 3.6 Å of the guest, by their x, y and z from it in Å. band is at the one k-point, and gives each image's distance of the guest from its start in Å, and its energy in eV. Of the other bands, an unfinished one was usually stopped as too high, so its top is no saddle, and one to no well ends under 0.05 eV below its top. band's_warnings are the program's own codes. estimated_change_at_a_relaxed_volume_eV comes from the pressures and the bulk modulus, and isn't included in any value.", "lab_check": "This sort of host hasn't been checked. In metallic glasses, changes between guests in the main method's mean activation over the host's own atom missed those in measured activation energies of diffusion by 105% of their size.", "known_errors": "Sites differ, and one guest's barriers in one host scatter by a median 60% of their mean. A missed path leaves a barrier too high. Twice as many bowed paths from another seed moved 48 barriers by a mean of 0.000 eV (0.0% of their mean size). Going from the one k-point to the mesh moved 1309 barriers of voids and vacancies by a mean of 0.05 eV (5% of their mean size), and a 3×3×3 mesh then moved 16 voids' barriers by a mean of 0.02 eV (1% of their mean size). VASP's r²SCAN, on the same structures, differed from 23 barriers by a mean of 0.005 eV (0.5% of their mean size). The test of a top's order left 13 voids' barriers unchanged, 12 of them in metallic glasses. Three more, in trial cells of nitrides, gave no comparison, as the repeat found a lower start. No larger cell was tried.", "the_host": {"cells": "3 periodic cells with no surface, chosen from four or five for a low energy and no strong Bragg peak, though so small a cell can be partly ordered or demixed. Learned potentials quenched them from the melt (NEP89, under 1 GPa, at about 40 and 200 K/ps). The learned PET-MAD-S 1.6 annealed each briefly and kept whichever of 470 or more local disturbances, swaps of unlike atoms among them, lowered it, and r²SCAN relaxed it to about zero stress. Such a glass can still settle further, and a deposited film can be more porous, less pure or crystalline.", "atoms_in_a_cell": {"C": 36, "Mo": 72}, "in_r²SCAN_without_spin": {"density_g_cm3": 9.02, "one_cell's_rough_bulk_modulus_GPa": 280, "states_at_the_Fermi_level_per_eV_and_atom": 0.53, "mean_Bader_charges_e": {"C": -1.48, "Mo": 0.74}}}, "over_the_hops": {"on_Mo_sites": {"substitution_energy_eV": {"count": 4, "mean": {"PBEsol": -0.06, "RPBE": 0.09}, "r²SCAN's_range": [-0.86], "methods'_agreement_beyond_0.05_eV": {"on_each_member's_sign": {"agree": 4, "disagree": 0}, "on_each_pair's_order": {"agree": 6, "disagree": 0}}}, "binding_to_the_vacancy_eV": {"count": 3, "mean": {"PBEsol": 0.15, "RPBE": 0.15}, "r²SCAN's_range": [-0.14], "r²SCAN's_standard_error": 0.2, "methods'_agreement_beyond_0.05_eV": {"on_each_member's_sign": {"agree": 3, "disagree": 0}, "on_each_pair's_order": {"agree": 3, "disagree": 0}}}, "barrier_eV": {"count": 3, "mean": {"r²SCAN": 0.71, "PBEsol": 0.66, "RPBE": 0.69}, "r²SCAN's_range": [0.24, 1.07], "r²SCAN's_standard_error": 0.24, "methods'_agreement_beyond_0.05_eV": {"on_each_member's_sign": {"agree": 3, "disagree": 0}, "on_each_pair's_order": {"agree": 3, "disagree": 0}}}, "activation_over_the_host's_own_atom_eV": {"count": 2, "mean": {"PBEsol": -0.59, "RPBE": -0.51}, "r²SCAN's_range": [0.16], "r²SCAN's_standard_error": 0.73, "methods'_agreement_beyond_0.05_eV": {"on_each_member's_sign": {"agree": 2, "disagree": 0}, "on_each_pair's_order": {"agree": 1, "disagree": 0}}}}}, "hops": [{"hop": 1, "cell": 1, "between_sites_of": "Mo", "no_barrier": "From both sites the guest relaxed to within 1 Å of one place, so it makes no hop between them.", "substitution_energy_eV": {"r²SCAN": -0.86, "PBEsol": -1.01, "RPBE": -0.84}, "binding_to_the_vacancy_eV": {"r²SCAN": -0.14, "PBEsol": -0.16, "RPBE": -0.2}, "barrier_of_the_host's_own_atom_eV": {"r²SCAN": 0.32, "PBEsol": 0.25, "RPBE": 0.34}, "vacancy's_formation_energy_with_no_guest_eV": {"r²SCAN": 1.56, "PBEsol": 1.97, "RPBE": 1.5}, "in_r²SCAN": {"with_no_vacancy": {"distance_from_the_site_Å": 0.4, "neighbours": {"C": {"count": 1, "shortest_Å": 2.32, "mean_Å": 2.32}, "Mo": {"count": 8, "shortest_Å": 2.45, "mean_Å": 2.64}}, "charge_e": -0.28, "volume_Å³": 14.3, "moment_μB": 0.0}, "at_the_start": {"neighbours": {"C": {"count": 1, "shortest_Å": 2.03, "mean_Å": 2.03}, "Mo": {"count": 7, "shortest_Å": 2.52, "mean_Å": 2.67}}, "charge_e": 0.09, "volume_Å³": 15.1, "moment_μB": 0.0, "atoms_near": "C 0.56 0.96 1.69; Mo 1.88 -1.68 -0.01; Mo -0.28 1.81 -1.89; Mo 1.62 2.12 0.07; Mo 0.22 -1.16 2.40; Mo 1.54 -0.27 -2.21; Mo -1.85 -0.51 -1.93; Mo -1.02 -2.55 0.23; C -2.72 -1.48 -0.34; Mo 2.52 0.28 2.00; Mo -2.77 -0.70 1.74; C -1.80 2.84 -0.86"}}}, {"hop": 2, "cell": 1, "between_sites_of": "Mo", "barrier_eV": {"r²SCAN": 0.82, "PBEsol": 0.78, "RPBE": 0.82}, "end_over_start_eV": {"r²SCAN": 0.66, "PBEsol": 0.63, "RPBE": 0.68}, "substitution_energy_eV": {"PBEsol": 1.61, "RPBE": 1.65}, "binding_to_the_vacancy_eV": {"RPBE": 0.52}, "activation_over_the_host's_own_atom_eV": {"PBEsol": -1.35, "RPBE": -1.26}, "barrier_of_the_host's_own_atom_eV": {"r²SCAN": 1.57, "PBEsol": 1.57, "RPBE": 1.57}, "vacancy's_formation_energy_with_no_guest_eV": {"r²SCAN": 2.3, "PBEsol": 2.8, "RPBE": 2.22}, "log10_of_the_hop's_rate_per_s": {"100 °C": {"r²SCAN": 1.9, "PBEsol": 2.3, "RPBE": 1.9, "spread": 0.4}, "400 °C": {"r²SCAN": 7.0, "PBEsol": 7.3, "RPBE": 7.0, "spread": 0.3}}, "in_r²SCAN": {"with_no_vacancy": {"distance_from_the_site_Å": 0.3, "neighbours": {"C": {"count": 2, "shortest_Å": 1.95, "mean_Å": 2.05}, "Mo": {"count": 9, "shortest_Å": 2.48, "mean_Å": 2.8}}, "charge_e": 0.77, "volume_Å³": 11.0, "moment_μB": 0.0}, "at_the_start": {"neighbours": {"C": {"count": 1, "shortest_Å": 1.99, "mean_Å": 1.99}, "Mo": {"count": 7, "shortest_Å": 2.53, "mean_Å": 2.73}}, "charge_e": 0.43, "volume_Å³": 13.9, "moment_μB": 0.0, "atoms_near": "C 1.35 -0.38 1.40; Mo 2.47 0.46 -0.25; Mo -1.58 1.70 1.08; C -1.49 -0.24 2.16; Mo 1.34 -2.30 0.24; Mo -1.18 -2.35 -0.73; Mo 0.92 2.58 0.60; Mo -2.35 0.10 -1.54; C -1.79 2.02 -0.99; C -0.83 -1.20 -2.48; Mo 1.36 -1.39 -2.33; Mo 0.21 1.08 3.02; Mo 0.28 -1.63 2.79; C 2.07 2.32 -1.11; C -0.39 -3.16 1.29; Mo -3.31 -0.24 0.91"}, "at_the_top": {"neighbours": {"C": {"count": 2, "shortest_Å": 1.85, "mean_Å": 1.96}, "Mo": {"count": 5, "shortest_Å": 2.46, "mean_Å": 2.71}}, "charge_e": 1.28, "volume_Å³": 11.2, "moment_μB": 0.0, "atoms_near": "C -1.19 1.29 0.60; C -1.05 -1.55 -0.88; Mo 1.22 -1.90 -0.98; Mo 2.25 -0.17 1.22; C 1.90 1.73 0.29; Mo -2.61 -0.33 -0.08; Mo 0.59 1.96 1.88; Mo -1.20 -0.74 -2.75; C -1.10 1.35 -2.63; C 1.21 -0.97 2.80; Mo -1.36 -2.94 0.66; C 3.11 -1.10 -0.54; Mo 2.74 1.37 -1.58; Mo -1.91 1.24 2.61; Mo 1.19 -2.89 1.61"}, "moving_most_across_the_top": "the guest", "at_the_end": {"neighbours": {"C": {"count": 3, "shortest_Å": 1.9, "mean_Å": 2.05}, "Mo": {"count": 9, "shortest_Å": 2.67, "mean_Å": 2.87}}, "charge_e": 1.4, "volume_Å³": 9.8, "moment_μB": 0.0}, "jump_Å": 2.98, "neighbours_left_behind": 6, "other_atoms_that_moved_over_1_Å": ["C 1.2"], "band": [[0.0, 0.0], [0.2, 0.4], [0.4, 0.22], [0.8, 0.45], [1.5, 0.73], [2.3, 0.44], [2.4, 0.51], [3.0, 0.59]], "band's_warnings": ["neb_end_point"], "moved_with_spin": false, "rise_in_the_cell's_pressure_from_start_to_top_GPa": -0.53, "estimated_change_at_a_relaxed_volume_eV": {"barrier": -0.01}}, "notes_on_the_results": {"doubts": ["At the end, a host atom lies over 1 Å from its place in the hop of the host's own atom."]}}, {"hop": 3, "cell": 2, "between_sites_of": "Mo", "no_binding": "The guest's places with and without the vacancy are 1.5 Å apart, so the difference between two sites might count as binding.", "doubts": ["At the start, the guest lies over 1 Å from its place in the hop of the host's own atom.", "Some of these results are doubtful; see the notes after them."], "barrier_eV": {"r²SCAN": 0.24, "PBEsol": 0.25, "RPBE": 0.25}, "end_over_start_eV": {"r²SCAN": -0.1, "RPBE": 0.02}, "substitution_energy_eV": {"r²SCAN": -0.14, "PBEsol": -0.38, "RPBE": -0.2}, "barrier_of_the_host's_own_atom_eV": {"r²SCAN": 0.85, "PBEsol": 0.68, "RPBE": 0.78}, "vacancy's_formation_energy_with_no_guest_eV": {"r²SCAN": 2.46, "PBEsol": 2.88, "RPBE": 2.36}, "log10_of_the_hop's_rate_per_s": {"100 °C": {"r²SCAN": 9.6, "PBEsol": 9.5, "RPBE": 9.5, "spread": 0.1}, "400 °C": {"r²SCAN": 11.3, "PBEsol": 11.3, "RPBE": 11.2, "spread": 0.1}}, "in_r²SCAN": {"with_no_vacancy": {"distance_from_the_site_Å": 0.2, "neighbours": {"C": {"count": 1, "shortest_Å": 2.11, "mean_Å": 2.11}, "Mo": {"count": 8, "shortest_Å": 2.55, "mean_Å": 2.7}}, "charge_e": 0.08, "volume_Å³": 13.4, "moment_μB": 0.0}, "at_the_start": {"neighbours": {"Mo": {"count": 6, "shortest_Å": 2.51, "mean_Å": 2.67}}, "charge_e": -0.18, "volume_Å³": 17.0, "moment_μB": 0.0, "atoms_near": "Mo 2.40 -0.57 0.47; Mo -0.66 -0.73 2.43; Mo -1.97 1.21 1.24; Mo 0.33 -2.65 0.47; Mo -1.43 1.62 -1.66; C -2.70 0.39 -0.49; C -0.12 -2.33 -1.57; Mo 2.11 1.22 -1.48; C -1.22 -0.05 -2.82; C 2.57 1.60 0.80; Mo 1.73 -1.60 -2.19; C 0.49 2.38 -2.29; C -0.08 1.35 3.11; Mo 1.87 0.74 2.74; Mo -3.25 -1.43 0.43"}, "at_the_top": {"neighbours": {"C": {"count": 1, "shortest_Å": 2.19, "mean_Å": 2.19}, "Mo": {"count": 7, "shortest_Å": 2.61, "mean_Å": 2.78}}, "charge_e": 0.18, "volume_Å³": 15.7, "moment_μB": 0.0, "atoms_near": "C -1.97 0.89 -0.30; C 0.75 -1.85 -1.43; Mo -1.29 1.72 1.48; Mo 0.09 -0.26 2.60; Mo 1.28 -2.20 0.64; Mo -0.69 2.07 -1.48; C -0.47 0.39 -2.65; Mo -2.68 -0.92 0.50; Mo -1.15 -2.58 -1.08; Mo 3.02 -0.04 0.61; Mo -2.72 0.27 -2.15; Mo 2.61 -1.12 -2.05"}, "moving_most_across_the_top": "the guest", "at_the_end": {"neighbours": {"C": {"count": 1, "shortest_Å": 2.01, "mean_Å": 2.01}, "Mo": {"count": 6, "shortest_Å": 2.47, "mean_Å": 2.57}}, "charge_e": 0.22, "volume_Å³": 14.5, "moment_μB": 0.0}, "jump_Å": 1.8, "neighbours_left_behind": 3, "other_atoms_that_moved_over_1_Å": [], "band": [[0.0, 0.0], [0.1, 0.05], [0.2, 0.11], [0.5, 0.22], [0.9, 0.28], [0.27], [1.4, 0.21], [1.7, 0.08], [1.8, 0.05]], "other_bands'_tops_eV": ["0.28"], "moved_with_spin": false, "rise_in_the_cell's_pressure_from_start_to_top_GPa": 0.08, "estimated_change_at_a_relaxed_volume_eV": {"barrier": 0.0}}, "notes_on_the_results": {"doubts": ["At the end, the guest lies over 1 Å from its place in the hop of the host's own atom."]}}, {"hop": 4, "cell": 3, "between_sites_of": "Mo", "barrier_eV": {"r²SCAN": 1.07, "PBEsol": 0.93, "RPBE": 0.99}, "end_over_start_eV": {"r²SCAN": 0.4, "PBEsol": 0.28, "RPBE": 0.33}, "substitution_energy_eV": {"r²SCAN": -0.21, "PBEsol": -0.46, "RPBE": -0.26}, "binding_to_the_vacancy_eV": {"r²SCAN": 0.15, "PBEsol": 0.06, "RPBE": 0.14}, "activation_over_the_host's_own_atom_eV": {"r²SCAN": 0.16, "PBEsol": 0.17, "RPBE": 0.24}, "barrier_of_the_host's_own_atom_eV": {"r²SCAN": 0.75, "PBEsol": 0.71, "RPBE": 0.61}, "vacancy's_formation_energy_with_no_guest_eV": {"r²SCAN": 1.33, "RPBE": 1.27}, "log10_of_the_hop's_rate_per_s": {"100 °C": {"r²SCAN": -1.5, "PBEsol": 0.3, "RPBE": -0.5, "spread": 1.8}, "400 °C": {"r²SCAN": 5.2, "PBEsol": 6.2, "RPBE": 5.7, "spread": 1.0}}, "in_r²SCAN": {"with_no_vacancy": {"distance_from_the_site_Å": 0.6, "neighbours": {"Mo": {"count": 9, "shortest_Å": 2.43, "mean_Å": 2.67}}, "charge_e": -0.37, "volume_Å³": 14.0, "moment_μB": 0.0}, "at_the_start": {"neighbours": {"Mo": {"count": 9, "shortest_Å": 2.44, "mean_Å": 2.67}}, "charge_e": -0.41, "volume_Å³": 14.5, "moment_μB": 0.0}, "at_the_top": {"neighbours": {"C": {"count": 2, "shortest_Å": 1.88, "mean_Å": 1.92}, "Mo": {"count": 6, "shortest_Å": 2.5, "mean_Å": 2.78}}, "charge_e": 1.18, "volume_Å³": 11.9, "moment_μB": 0.0, "atoms_near": "C -1.60 0.07 0.97; C 0.51 1.59 -1.03; Mo 0.69 -2.32 -0.63; Mo 2.12 0.03 -1.49; Mo -1.54 -2.03 1.06; Mo -1.52 2.16 1.04; Mo 1.96 2.20 0.42; Mo -2.98 -0.07 -0.58; Mo -0.67 0.25 3.03; Mo -1.07 1.70 -2.51; C 1.44 -1.52 -2.55; Mo 0.89 -2.06 2.58; Mo 3.07 -1.46 0.65; C 3.45 0.59 0.22; C 0.10 -3.35 1.10"}, "moving_most_across_the_top": "the guest", "at_the_end": {"neighbours": {"C": {"count": 1, "shortest_Å": 2.03, "mean_Å": 2.03}, "Mo": {"count": 8, "shortest_Å": 2.53, "mean_Å": 2.75}}, "charge_e": 0.22, "volume_Å³": 13.8, "moment_μB": 0.0}, "jump_Å": 2.88, "neighbours_left_behind": 6, "other_atoms_that_moved_over_1_Å": [], "band": [[0.0, 0.0], [0.2, 0.15], [0.9], [0.77], [1.9], [2.5, 0.75], [2.9, 0.42]], "moved_with_spin": false, "rise_in_the_cell's_pressure_from_start_to_top_GPa": -0.11, "estimated_change_at_a_relaxed_volume_eV": {"barrier": 0.0}}}], "run_times": ["r²SCAN relaxations and elastic bands in our DFT code, for a hop into a vacancy, 4 runs (107 atoms): 26 to 34 s each on one H200.", "searches for lower electronic states, and single points in r²SCAN, PBEsol and RPBE, in our DFT code, 5 runs (107 to 108 atoms): 27 to 96 s each on one H200.", "a search for paths on the learned potential PET-MAD-S 1.6, 4 runs (107 atoms): 73 to 928 s each on 4 vCPUs (AMD EPYC).", "r²SCAN relaxations and elastic bands in our DFT code, for a hop into a vacancy, 4 runs (107 atoms): 17 to 88 s each on one H100.", "searches for lower electronic states, and single points in r²SCAN, PBEsol and RPBE, in our DFT code, 10 runs (107 to 108 atoms): 28 to 115 s each on one H100.", "r²SCAN relaxations in our DFT code, of a guest on the host's site, 4 runs (108 atoms): 159 to 572 s each on 8 vCPUs (Intel Xeon).", "r²SCAN relaxation of an element's crystal in our DFT code, 2 runs (1 to 2 atoms): 6 to 9 s each on 8 vCPUs (AMD EPYC).", "PBEsol relaxation of an element's crystal in our DFT code, 2 runs (1 to 2 atoms): 5 to 7 s each on 8 vCPUs (AMD EPYC).", "RPBE relaxation of an element's crystal in our DFT code, 2 runs (1 to 2 atoms): 6 s each on 8 vCPUs (AMD EPYC)."]}